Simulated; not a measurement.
{"formula": "Y3Fe4CmO12", "space_group": "Pm", "property": "orbital make-up of the electronic states", "method": {"name": "r²SCAN+U (U = 2.5 eV on Fe), with Löwdin's projections of the states", "program": "our DFT code", "known_error": "In our tests on eleven compounds of Cr to Ni, VASP's U, which acts on other orbitals than our DFT code's, gave the d states 1 to 9 points more of the valence edge, in one made the lowest empty state another band's, and moved the d states' centre up by up to 0.4 eV and the anion's p down by up to 0.6 in the five where those were compared, while another choice of orbitals often changes a share by 10 to 60% of itself."}, "notes": ["Our DFT code projects the states on free atoms' orbitals, made orthogonal by Löwdin's method, and our own script averages over energy, so counts and shares are approximate.", "A shell's centre is the mean energy of the middle 80% of its filled states, over all its element's atoms, and its marks are the means around their 10% and 90% points. Its count includes its share of the bonds, so a formally empty shell has one too.", "What a shell has below the lowest energy that is counted, as in the 2s bands of N, O and F, is left out, so its count can be short.", "Energies are from the valence-band top, and states are counted down to −12 eV. A shell may have gaps between its marks, so its centre is a mean and needn't be a level. Weight in a distant band can pull a mark far out, and the centre too.", "The U lowers the filled states of the shell that it acts on and raises the empty ones, so these figures depend on its size.", "In reality the 5f states of Cm are much changed by spin–orbit coupling and by correlation, which are left out, so their figures are only a rough guide.", "The shares of the highest filled and the lowest empty state are means over any states that are degenerate with them. Those within 0.3 eV can differ, since a flatter band nearby can outweigh that state.", "The rest of the states lies in shells that aren't named, such as most elements' outer s, or in no orbital, as between the atoms. Most metals' empty p shells aren't projected on, so their neighbours' counts and shares take in part of that weight.", "The d shells of Y and Cm are wide enough to take in part of the neighbours' states, so their weight in the filled states can be too high.", "The remaining notes are on the crystal's structure and ground state.", "Nearly all the compounds of Cm from which the hull is built are copies of like elements' compounds, so a missing competing phase is likelier than usual.", "In our tests on oxides, the gap in r²SCAN with a U missed measured ones by 0.5 eV on average, and was about as often too wide as too narrow.", "With spin–orbit coupling a gap in r²SCAN+U is usually too narrow, so it needn't be nearer the real one than the gap without.", "r²SCAN+U can choose the wrong magnetic order, or give one to a crystal that really has none."], "caution": "The crystal's structure or ground state is in some doubt; see the notes after the results.", "values": {"filled_shells": {"Y 4d": {"electrons_per_atom": 1.2, "centre_eV": -3.23, "lower_mark_eV": -5.5, "upper_mark_eV": -1.5}, "Fe 3d": {"electrons_per_atom": 5.7, "centre_eV": -5.63, "lower_mark_eV": -6.7, "upper_mark_eV": -1.7}, "Cm 6d": {"electrons_per_atom": 1.2, "centre_eV": -3.33, "lower_mark_eV": -5.6, "upper_mark_eV": -1.3}, "Cm 5f": {"electrons_per_atom": 7.1, "centre_eV": -0.73, "lower_mark_eV": -2.2, "upper_mark_eV": -0.2}, "O 2p": {"electrons_per_atom": 5.0, "centre_eV": -2.68, "lower_mark_eV": -5.2, "upper_mark_eV": -0.9}}, "shares_within_0.3_eV_of_the_valence_band_top_percent": {"Cm 5f": 48, "O 2p": 42, "Fe 3d": 6, "Cm 6d": 1, "Y 4d": 1, "the rest": 2}, "shares_within_0.3_eV_of_the_conduction_band_bottom_percent": {"Fe 3d": 87, "O 2p": 8, "Y 4d": 2, "Cm 5f": 1, "Cm 6d": 1, "the rest": 1}, "shares_of_the_highest_filled_state_percent": {"Cm 5f": 46, "O 2p": 45, "Fe 3d": 5, "Y 4d": 1, "Cm 6d": 1, "the rest": 2}, "shares_of_the_lowest_empty_state_percent": {"Fe 3d": 85, "O 2p": 6, "Y 4d": 5, "Cm 6d": 2, "Cm 5f": 1, "the rest": 2}, "other_spins_edge_below_the_valence_band_top_eV": 0.19, "other_spins_edge_above_the_conduction_band_bottom_eV": 0.0, "top_and_bottom_have_opposite_spins": true}, "structure": {"cell": {"a": 5.318, "b": 7.663, "c": 5.613, "beta": 89.92}, "sites": [["Y", "1a", 0, 0, 0], ["Y", "1a", 0.4638, 0, 0.5036], ["Y", "1b", 0.5004, 0.5, 0.6369], ["Fe", "2c", 0.4819, 0.2474, 0.0697], ["Fe", "2c", 0.9808, 0.2482, 0.5684], ["Cm", "1b", 0.9648, 0.5, 0.1317], ["O", "1a", 0.5952, 0, 0.1127], ["O", "1a", 0.8696, 0, 0.6089], ["O", "1b", 0.0927, 0.5, 0.5407], ["O", "1b", 0.3853, 0.5, 0.0305], ["O", "2c", 0.1754, 0.1908, 0.2662], ["O", "2c", 0.2844, 0.1906, 0.7685], ["O", "2c", 0.6714, 0.3046, 0.377], ["O", "2c", 0.783, 0.3012, 0.8682]], "relaxed_in": "r²SCAN+U (U = 2.5 eV on Fe)", "starting_structure": "a guess, made by putting other elements into another crystal's structure, with its cell estimated from like compounds, by learned potentials and a fit to DFT's volumes"}, "ground_state": {"method": "r²SCAN+U", "program": "our DFT code", "energy_above_hull_meV_per_atom": 3, "magnetic_order": "ferrimagnetic", "kind_of_order_is_decided_in_this_method": false}, "notes_on_the_results": {"notes": ["The remaining notes are on the crystal's structure and ground state.", "The magnetic order is undecided, since most of the net moment is that of Cm spins, alone or in chains or layers, on which the other spins' couplings largely cancel, and no order was obtained that differs only in that these alternate."]}, "run_times": {"this_property": ["Our DFT code, r²SCAN+U single point with density of states (20 atoms, 100 k-points, 880-point k-mesh for the density of states, spin-polarised): 11 min on 16 vCPUs (Intel Xeon)."]}}